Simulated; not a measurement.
{"formula": "KNiAsO4", "space_group": "R-3", "property": "altermagnetism and spin splitting", "method": {"name": "r²SCAN+U (U = 2.4 eV on Ni)", "program": "dft", "known_error": "Its classing of a given order agreed with a second analysis for all 137 antiferromagnets in our tests, so it is as sure as the calculated order and structure."}, "notes": ["The remaining notes are on the crystal's structure and ground state.", "In our tests on oxides of divalent Mn or Ni, the gap in r²SCAN with a U was mostly too narrow, by up to 1.8 eV.", "r²SCAN+U can choose the wrong magnetic order, or give one to a crystal that really has none."], "values": {"is_altermagnet": false, "largest_spin_moment_within_a_sphere_μB": 1.71}, "measured": ["Measured: ordered moment 1.8 μB (for Ni, neutron powder diffraction)."], "structure": {"cell": {"a": 4.993, "c": 28.644}, "sites": [["K", "6c", 0, 0, 0.2112], ["Ni", "6c", 0, 0, 0.3347], ["As", "6c", 0, 0, 0.0606], ["O", "6c", 0, 0, 0.1189], ["O", "18f", 0.0052, 0.3441, 0.6249]], "relaxed_in": "r²SCAN+U (U = 2.4 eV on Ni)", "starting_structure": "a calculated one from the Materials Project"}, "ground_state": {"method": "r²SCAN+U", "program": "dft", "energy_above_hull_meV_per_atom": 0, "magnetic_order": "antiferromagnetic"}, "notes_on_the_results": {"notes": ["In the calculated order, spins are opposed in 1/3 of the Ni–Ni pairs at 2.88 Å. The real crystal's pattern can be another.", "It isn't an altermagnet, since a translation takes one spin's atoms to the other's, which makes the two spins' bands the same at every k-point. None of the orders that were searched is one."]}}